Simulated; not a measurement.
{"formula": "K3NbO(HF2)F5", "space_group": "C2/c", "property": "band gap", "method": {"name": "HSE06, without phonons or spin–orbit coupling, but for the values that name the coupling", "program": "dft"}, "notes": ["Coordinates of k are in the reciprocal axes of the conventional cell."], "values": {"band_gap_eV": 6.31, "gap_type": "direct", "valence_top_at": "zone-boundary point k = (0, 1, 0)", "conduction_bottom_at": "zone-boundary point k = (0, 1, 0)", "least_direct_gap_eV": 6.31, "band_gap_with_spin_orbit_eV": 6.3}, "structure": {"cell": {"a": 8.86, "b": 13.758, "c": 6.832, "beta": 92.94}, "sites": [["K", "4e", 0, 0.1459, 0.25], ["K", "8f", 0.2224, 0.3965, 0.2183], ["Nb", "4e", 0, 0.6707, 0.25], ["O", "4e", 0, 0.5438, 0.25], ["H", "4a", 0, 0, 0], ["F", "4e", 0, 0.822, 0.25], ["F", "8f", 0.0341, 0.3128, 0.4691], ["F", "8f", 0.1267, 0.0111, 0.4994], ["F", "8f", 0.2166, 0.3114, 0.8133]], "relaxed_in": "r²SCAN", "starting_structure": "a calculated one from the Materials Project"}, "ground_state": {"method": "r²SCAN", "program": "dft", "energy_above_hull_meV_per_atom": 16, "band_gap_eV": 4.9, "magnetic_order": "none"}, "notes_on_the_results": {"notes": ["The gap with spin–orbit coupling is HSE06's, less the 0.01 eV that the coupling takes from the gap in r²SCAN on this structure."], "on_the_method": {"known_error": "In our tests on 35 oxides of early transition metals to which it gave over 4 eV, HSE06's gap was always wider than the measured one, mostly an edge of absorption, by 1.0 eV on average."}}, "run_times": {"this_property": ["HSE06 single point with band energies (26 atoms, 3×3×3 k-mesh, bands at 5 k-points): 38 s on 16 vCPUs (AMD EPYC).", "r²SCAN+SOC single point with band energies (26 atoms, 24 k-points, with a search for the band edges over many further k-points): 28 s on 16 vCPUs (AMD EPYC).", "Together these used 18 vCPU-minutes.", "Of these, the runs added for a study of the band edges with spin–orbit coupling (methods run: r²SCAN+SOC) used 7.5 vCPU-minutes.", "A calculation may also rest on runs that weren't added for it."]}}